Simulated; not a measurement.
{"formula": "C26H30Cl2F2N4O2Pd", "space_group": "P-1", "property": "orbital make-up of the electronic states", "method": {"name": "r²SCAN+rVV10, with Löwdin's projections of the states", "program": "our DFT code", "known_error": "In our tests on 61 crystals, our DFT code and VASP agreed within 0.05 eV on a centre and 1 point on a share nine times in ten, but another choice of orbitals often changes a share by 10 to 60% of itself, and typically moves a centre by 0.1 eV, or by 0.3 for an early metal's d and 0.7 for a metal's p."}, "notes": ["Our DFT code projects the states on free atoms' orbitals, made orthogonal by Löwdin's method, and our own script averages over energy, so counts and shares are approximate.", "A shell's centre is the mean energy of the middle 80% of its filled states, over all its element's atoms, and its marks are the means around their 10% and 90% points. Its count includes its share of the bonds, so a formally empty shell has one too.", "What a shell has below the lowest energy that is counted, as in the 2s bands of N, O and F, is left out, so its count can be short.", "Energies are from the valence-band top, and states are counted down to −12 eV. A shell may have gaps between its marks, so its centre is a mean and needn't be a level. Weight in a distant band can pull a mark far out, and the centre too.", "The shares of the highest filled and the lowest empty state are means over any states that are degenerate with them. Those within 0.3 eV can differ, since a flatter band nearby can outweigh that state.", "The rest of the states lies in shells that aren't named, such as most elements' outer s, or in no orbital, as between the atoms. Most metals' empty p shells aren't projected on, so their neighbours' counts and shares take in part of that weight.", "The remaining notes are on the crystal's structure and ground state.", "In a crystal of molecules, the gap in r²SCAN+rVV10 was typically 35 to 45% narrower than by G₀W₀ in our tests."], "structure": {"cell": {"a": 7.058, "b": 9.301, "c": 10.74, "alpha": 107.43, "beta": 103.42, "gamma": 102.59}, "sites": [["N", "2i", 0.2221, 0.201, 0.1375], ["N", "2i", 0.2627, 0.1148, 0.32], ["H", "2i", 0.0469, 0.3929, 0.6442], ["H", "2i", 0.0354, 0.4002, 0.0569], ["H", "2i", 0.1119, 0.8174, 0.2825], ["H", "2i", 0.2005, 0.5049, 0.2288], ["H", "2i", 0.1661, 0.2271, 0.8825], ["H", "2i", 0.2374, 0.9135, 0.7792], ["H", "2i", 0.1574, 0.0114, 0.2521], ["H", "2i", 0.2621, 0.5553, 0.0938], ["H", "2i", 0.3894, 0.1323, 0.7055], ["H", "2i", 0.3645, 0.6484, 0.8263], ["H", "2i", 0.4034, 0.375, 0.9329], ["H", "2i", 0.377, 0.6383, 0.5975], ["H", "2i", 0.399, 0.1874, 0.9424], ["H", "2i", 0.4098, 0.4623, 0.7643], ["H", "2i", 0.4428, 0.4648, 0.3965], ["Pd", "1a", 0, 0, 0], ["C", "2i", 0.0459, 0.7234, 0.4306], ["C", "2i", 0.0821, 0.7544, 0.5698], ["C", "2i", 0.1336, 0.8441, 0.3914], ["C", "2i", 0.1947, 0.4565, 0.1214], ["C", "2i", 0.2082, 0.8978, 0.6714], ["C", "2i", 0.252, 0.9935, 0.4902], ["C", "2i", 0.292, 0.0174, 0.6299], ["C", "2i", 0.3188, 0.2234, 0.263], ["C", "2i", 0.3158, 0.3384, 0.1021], ["C", "2i", 0.3212, 0.2776, 0.9558], ["C", "2i", 0.3359, 0.1331, 0.457], ["C", "2i", 0.47, 0.5893, 0.7893], ["C", "2i", 0.4929, 0.374, 0.3339], ["O", "2i", 0.4546, 0.2576, 0.5448], ["Cl", "2i", 0.2411, 0.869, 0.0263], ["F", "2i", -0.0076, 0.6392, 0.6086]], "relaxed_in": "r²SCAN+rVV10", "starting_structure": "a measured one from the Crystallography Open Database"}, "values": {"filled_shells": {"N 2p": {"electrons_per_atom": 3.5, "centre_eV": -5.25, "lower_mark_eV": -9.7, "upper_mark_eV": -0.9}, "H 1s": {"electrons_per_atom": 0.7, "centre_eV": -5.29, "lower_mark_eV": -9.7, "upper_mark_eV": -2.8}, "Pd 4d": {"electrons_per_atom": 8.7, "centre_eV": -1.6, "lower_mark_eV": -4.4, "upper_mark_eV": -0.1}, "C 2p": {"electrons_per_atom": 2.7, "centre_eV": -4.93, "lower_mark_eV": -9.1, "upper_mark_eV": -1.7}, "O 2p": {"electrons_per_atom": 4.6, "centre_eV": -3.3, "lower_mark_eV": -6.5, "upper_mark_eV": -1.1}, "Cl 3p": {"electrons_per_atom": 5.5, "centre_eV": -1.67, "lower_mark_eV": -3.7, "upper_mark_eV": -0.2}, "F 2p": {"electrons_per_atom": 5.2, "centre_eV": -6.16, "lower_mark_eV": -9.3, "upper_mark_eV": -3.4}}, "shares_within_0.3_eV_of_the_valence_band_top_percent": {"Pd 4d": 43, "Cl 3p": 39, "N 2p": 9, "C 2p": 5, "O 2p": 1, "H 1s": 1, "the rest": 1}, "shares_within_0.3_eV_of_the_conduction_band_bottom_percent": {"C 2p": 35, "Pd 4d": 23, "Cl 3p": 14, "N 2p": 11, "O 2p": 6, "H 1s": 1, "F 2p": 1, "the rest": 8}, "shares_of_the_highest_filled_state_percent": {"Cl 3p": 51, "Pd 4d": 44, "C 2p": 2, "N 2p": 1, "the rest": 1}, "shares_of_the_lowest_empty_state_percent": {"C 2p": 35, "Pd 4d": 24, "Cl 3p": 14, "N 2p": 11, "O 2p": 6, "H 1s": 1, "F 2p": 1, "the rest": 9}}, "ground_state": {"method": "r²SCAN+rVV10", "program": "our DFT code", "energy_above_hull_meV_per_atom": 197, "magnetic_order": "none"}, "notes_on_the_results": {"notes": ["The remaining notes are on the crystal's structure and ground state.", "Its volume ends 5% smaller than in the measured structure from which it began. The calculation leaves out thermal and zero-point expansion."]}, "run_times": {"this_property": ["Our DFT code, r²SCAN+rVV10 single point with density of states (67 atoms, 36 k-points, 378-point k-mesh for the density of states): 2.1 min on 16 vCPUs (AMD EPYC)."]}}